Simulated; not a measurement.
{"material": "amorphous Ni₆₄Si₃₆", "nominal_atomic_percent": {"Ni": 64.0, "Si": 36.0}, "how_its_cells_were_made": "The learned potential PET-MAD-S 1.6 cooled 6 melts of about 100 atoms (starting temperature 1600 to 1800 K) at 18 to 56 K/ps, with its pressure corrected to DFT's, to 45% of their starting temperature, and then to 300 K in a few ps. VASP, in r²SCAN at one k-point, without spin, then relaxed each glass's atoms and volume at 0 K. So fast a quench leaves more disorder than a real glass has, and the composition may really crystallise or unmix.", "cell": "Number 1 of 6. One cell's values scatter about the glass's.", "atoms_in_the_cell": {"Ni": 64, "Si": 36}, "structure": {"method": "A learned potential's quench, relaxed in r²SCAN by VASP.", "cubic_cell_side_angstrom": 10.362, "positions_angstrom": {"Ni": [[4.48, 9.83, 5.83], [7.94, 0.37, 4.95], [3.96, 2.59, 2.92], [9.8, 0.83, 2.35], [1.69, 6.59, 6.11], [9.89, 7.32, 0.64], [0.93, 8.12, 4.3], [2.53, 3.09, 0.8], [5.2, 9.85, 10.16], [2.1, 9.21, 6.26], [6.53, 2.89, 7.63], [8.36, 7.45, 7.14], [7.49, 6.95, 2.84], [9.84, 5.56, 2.5], [7.89, 9.46, 2.63], [6.89, 0.22, 8.37], [10.07, 3.99, 5.0], [9.93, 5.51, 7.2], [9.56, 4.62, 10.35], [2.99, 0.98, 4.58], [3.13, 3.26, 7.1], [2.36, 1.94, 8.9], [1.68, 6.97, 2.1], [8.35, 2.48, 0.68], [6.57, 3.37, 2.52], [5.56, 1.35, 1.49], [2.83, 9.83, 8.75], [3.35, 5.51, 0.32], [4.36, 3.54, 9.25], [0.23, 3.22, 8.17], [3.18, 9.2, 1.05], [1.21, 3.48, 3.0], [7.45, 0.23, 0.51], [8.62, 8.51, 4.84], [0.3, 9.12, 8.4], [5.34, 6.88, 7.07], [4.68, 1.17, 8.09], [7.42, 2.77, 4.85], [3.96, 7.68, 9.54], [1.07, 6.2, 9.33], [3.21, 5.08, 2.82], [8.85, 1.82, 6.85], [1.96, 1.13, 2.12], [7.31, 5.34, 8.06], [6.64, 8.98, 6.48], [8.28, 8.68, 9.33], [6.63, 4.06, 10.13], [3.19, 8.74, 3.64], [5.6, 5.65, 1.62], [5.11, 6.82, 3.96], [5.72, 0.89, 3.99], [3.7, 5.24, 5.49], [0.82, 9.19, 1.97], [9.19, 0.85, 9.19], [6.37, 4.91, 5.64], [3.23, 5.72, 8.03], [7.43, 6.45, 0.02], [9.11, 3.18, 2.83], [9.59, 6.35, 4.86], [10.32, 10.34, 5.85], [1.03, 0.46, 10.34], [1.14, 2.17, 5.95], [5.37, 8.9, 2.29], [4.9, 2.79, 5.5]], "Si": [[3.97, 0.29, 2.68], [7.61, 1.36, 2.75], [2.06, 4.14, 9.17], [2.75, 3.29, 4.67], [6.26, 1.06, 6.28], [8.63, 9.78, 7.22], [0.26, 2.5, 1.0], [3.67, 7.62, 5.59], [10.35, 8.01, 6.36], [6.33, 9.01, 4.26], [4.73, 3.65, 1.12], [5.02, 4.51, 7.31], [6.17, 1.85, 9.76], [3.51, 1.01, 0.2], [6.86, 8.43, 0.74], [1.48, 8.34, 10.29], [8.35, 4.07, 6.52], [9.67, 1.77, 4.53], [8.04, 4.86, 4.0], [7.08, 6.94, 5.35], [9.16, 6.56, 9.0], [1.32, 5.63, 4.02], [2.24, 7.75, 8.01], [5.13, 4.44, 3.82], [9.49, 9.66, 0.56], [0.63, 0.93, 7.92], [8.43, 3.09, 8.88], [5.04, 9.08, 8.05], [1.13, 10.34, 3.89], [7.89, 4.89, 1.54], [2.91, 0.94, 6.82], [1.21, 4.99, 1.14], [3.92, 7.2, 1.91], [9.6, 7.85, 2.88], [5.37, 5.91, 9.41], [1.4, 4.46, 6.56]]}}, "density": {"method": "The volume that VASP's r²SCAN gave after the learned potential's quench.", "known_error": "Against 31 measured amorphous metals it was 3% high on average, and its root-mean-square error in a change was 9%.", "g_per_cm3": 7.11}, "resistivity": {"method": "Calculated by the Kubo–Greenwood formula, in r²SCAN without spin, by our plane-wave PAW DFT code, at 500 eV on a shifted 3×3×3 mesh. The formula's delta function is broadened to a half-width of 0.1 eV at 1/e of its height. The conductivity is averaged over the axes. The structure is VASP's relaxed one, with no thermal motion, so the temperature enters only by the Fermi function. Spin–orbit coupling, localisation beyond the cell, and a real sample's impurities, voids and surfaces are left out.", "known_error": "It narrowly missed our bar on 93 measured amorphous metals with under 40% of Mn, Fe and Co. It was about 10% low on average, and the root-mean-square error of the logarithm was 26% (32% among films), against 53% for one constant. By a split made afterwards, the 71 that are based on transition metals give 21% against 28%, with 83% of clearly different pairs in the right order, where our bar is 85%. All ten that measure over 300 µΩ cm came out at 0.4 to 0.7 of that. Only one of the 93 held nitrogen, and none was a boride or phosphide of an early transition metal.", "cautions": ["Some of these results are doubtful; see the notes after them."], "at_300_k_microohm_cm": 170.0, "at_other_broadenings_microohm_cm": {"0.05 eV": 174.0, "0.2 eV": 158.0, "0.4 eV": 169.0}, "notes_on_the_results": {"cautions": ["In this cell, the program found no broadening at which the conductivity is level at 300 K.", "Among the checked alloys that were calculated at 100 to 200 µΩ cm, one constant did as well as this method (22%), so a small difference from another such alloy may not be real."]}}, "density_of_states": {"method": "Our sums over the same levels, in r²SCAN without spin, by our plane-wave PAW DFT code, each broadened by exp(−x²/s²) with s = 0.15 eV, and counting both spins.", "known_error": "It wasn't checked against measurements. A measured Sommerfeld coefficient is larger than the bare one, by the electrons' coupling to vibrations and spins.", "at_the_fermi_level_per_ev_and_atom": 0.38}, "run_times": ["r²SCAN ground state and Kubo–Greenwood sums in our DFT code (100 atoms): 145 s on 16 vCPUs (AMD EPYC)."]}